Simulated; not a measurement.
{"material": "amorphous SiO₂/largely crystalline HfO₂ with an oxide layer of 50% Ti and 50% U", "family": "dipole layers between amorphous silica and largely crystalline hafnia", "design": {"dopant": "U", "codopant": "Ti", "share": 50}, "added_cations_1e14_per_cm2": {"Ti": 3.63, "U": 3.63}, "method": "Learned potentials made this structure. NEP89 quenched the two films, and PET-MAD relaxed them, and then, with every mass set to 25 u, melted the middle of the stack at 5000 K, held it at 3200 K for 4.5 ps, cooled it to 1400 K in 9 ps and then to 100 K, and relaxed it. r²SCAN at 500 eV (PAW, Γ point, dipole correction) then relaxed it for up to 12 steps, towards 0.12 eV/Å. Atoms tagged 0 stayed where the potentials put them, and those tagged 2 moved as one body. The undoped stacks' and crystalline oxides' values were calculated beforehand in the DFT code, with the same PAW files. A threshold shift is the vacuum step of a blank, which is the same stack with a layer of HfO₂, less this stack's.", "check_against_measurements": "This method missed its check: for six elements, differences between mean shifts were 0.32 V off, where 0.25 was allowed and predicting no change gives 0.44. That supports a large change's direction, and not its size. The other quantities are unchecked. Measured with Ti alone, in other stacks: about +0.25 V for 1 nm of its oxide (Maeng et al., Applied Physics Letters 96, 082905, 2010). No measured shift was compared for U.", "limits": "There is no silicon channel, gate metal or fixed charge, and the layer was put at the interface by hand. The potentials have no explicit long-range electrostatics. PET-MAD's energies favour large dipoles more than r²SCAN's do, so it probably exaggerates differences between layers. The slab's free faces can set its gap. The melt's height is fixed by an assumed volume for each oxide, which the added thickness mostly repeats.", "note": "This is one small glass. Its step scatters from glass to glass by 0.6 to 1.2 V, depending on the layer, so only the mean of many is a prediction. A state's shares are as the DFT code divides it among the atoms, and another division would give other shares.", "zero_of_the_shifts": "The blank only adds HfO₂ to HfO₂, which should shift nothing, yet its vacuum step lies 0.26 ± 0.05 V from that of the stack with no layer, for an unknown cause. So the zero of these shifts is unsure by about that much, and those from the blank were mostly more negative than the measured ones. This layer's mean shift is negative from the blank and positive from the stack with no layer, so the calculation doesn't show which way it moves a threshold.", "threshold_shift_of_all_cells_V": {"mean": -0.193, "standard_error": 0.068, "cells": 116, "mean_from_the_stack_with_no_layer": 0.072}, "r2SCAN": {"vacuum_step_hafnia_less_silica_eV": -1.352, "slab_gap_eV": 1.682, "highest_filled_state_shares": {"O": 0.94, "Si": 0.0, "Hf": 0.05, "Ti": 0.0, "U": 0.01}, "lowest_empty_state_shares": {"O": 0.09, "Si": 0.0, "Hf": 0.0, "Ti": 0.01, "U": 0.9}, "threshold_shift_V": 0.336, "largest_force_left_eV_per_angstrom": 0.431, "dopants": {"Ti": {"effective_coordination_number": 4.22, "oxygen_bond_angstrom": 1.838, "share_of_its_oxygens_on_Si": 0.59, "share_of_its_oxygens_on_Hf": 0.35}, "U": {"effective_coordination_number": 4.25, "oxygen_bond_angstrom": 2.002, "share_of_its_oxygens_on_Si": 0.25, "share_of_its_oxygens_on_Hf": 0.6}}, "Si_O_Si_bridges": 40, "oxygens_on_one_Si": 16, "O_O_bonds": 0}, "structure_from_the_learned_potentials": {"cell_angstrom": [10.5, 10.5, 30.0], "elements": "O Si O O O Si Si Si Si O O Si O O O O Si O O O O O O Si O Si O O O O O Si O O O O Si O O Si O O Si O Si Si O O O Si Si Si Si O Si Si O Si O O O Si Si O O O O O O O O O O Hf O O O Hf Hf Hf O O O Hf O O O O Hf Hf Hf Hf O Hf Hf O O O O O Hf Hf O O O Hf Hf Hf O O O O O O O Hf O O O O O O O Hf O O Hf Hf Hf O O Hf O O O O Hf O O O O O O Hf Ti O O U O O O O U O Ti O O O U U Ti O O O O O Ti O O O O O", "tags": "1001110111111100000110001101011101111010101110000101000111010000011100012222111221212111111121221122212122212222111211122112121221112211221122121111111111111111111111111111", "positions_angstrom": [[6.351, 0.063, 16.928], [4.524, 10.298, 5.967], [1.972, 4.996, 6.513], [3.334, 0.039, 9.956], [2.132, 5.649, 10.75], [8.388, 3.364, 11.924], [3.104, 3.962, 7.083], [9.506, 6.248, 12.111], [9.268, 10.208, 14.277], [0.98, 8.088, 10.564], [9.098, 4.717, 12.524], [2.374, 0.548, 11.182], [2.544, 2.107, 11.603], [9.5, 2.337, 11.323], [4.598, 0.019, 7.605], [3.506, 0.895, 5.303], [0.924, 6.164, 6.978], [7.426, 4.479, 6.36], [9.435, 8.549, 8.677], [5.114, 1.816, 12.378], [8.85, 0.168, 9.99], [1.912, 10.171, 6.908], [0.801, 6.593, 8.547], [9.848, 1.529, 6.311], [7.871, 9.378, 14.506], [3.509, 4.582, 15.524], [3.828, 8.836, 5.742], [8.501, 7.401, 12.658], [4.62, 3.964, 6.416], [5.956, 7.557, 11.694], [4.38, 6.522, 9.816], [10.366, 7.48, 9.525], [3.237, 8.404, 8.261], [7.547, 2.406, 12.955], [7.346, 3.998, 10.848], [0.534, 6.553, 12.625], [3.263, 8.874, 13.271], [7.57, 10.186, 7.56], [8.955, 9.908, 17.47], [2.565, 8.672, 6.787], [0.811, 0.436, 10.771], [9.697, 3.078, 6.718], [6.447, 1.152, 12.995], [6.548, 7.382, 14.695], [5.704, 7.355, 10.111], [2.15, 1.126, 6.186], [9.974, 0.565, 7.624], [9.91, 5.659, 6.594], [6.497, 2.114, 6.947], [3.513, 5.196, 10.015], [7.138, 0.727, 6.376], [9.785, 0.731, 11.219], [8.919, 4.444, 7.066], [8.658, 4.427, 8.684], [4.135, 9.626, 8.89], [7.285, 4.834, 9.469], [5.45, 8.847, 9.494], [1.707, 6.988, 11.562], [6.092, 4.233, 8.562], [2.751, 10.192, 12.494], [2.488, 2.455, 7.082], [8.942, 10.105, 8.442], [6.124, 3.7, 7.019], [1.508, 7.546, 6.304], [8.492, 1.073, 5.532], [6.955, 6.435, 9.581], [9.57, 0.034, 12.703], [9.508, 6.46, 10.476], [3.309, 4.565, 8.548], [6.03, 0.002, 5.431], [0.724, 1.404, 5.454], [4.265, 4.218, 11.057], [3.628, 2.69, 22.879], [5.378, 3.807, 23.16], [0.131, 5.217, 22.678], [5.371, 5.178, 24.629], [1.826, 4.125, 20.976], [7.141, 0.081, 20.57], [6.996, 5.459, 20.569], [7.13, 1.224, 24.269], [7.128, 10.467, 22.688], [1.345, 4.396, 18.459], [1.876, 10.428, 24.641], [5.501, 2.76, 19.357], [7.125, 7.941, 22.87], [5.338, 9.308, 21.029], [3.742, 1.528, 18.718], [6.32, 6.278, 18.645], [1.917, 8.067, 19.277], [3.625, 0.19, 20.577], [0.118, 5.37, 20.419], [5.995, 9.347, 15.411], [3.616, 5.218, 22.678], [8.82, 2.77, 19.366], [8.881, 3.806, 23.163], [8.874, 5.18, 24.63], [8.373, 7.274, 17.451], [5.366, 4.049, 21.066], [8.883, 10.428, 24.639], [5.378, 10.428, 24.643], [5.375, 9.058, 23.17], [3.514, 5.443, 20.565], [3.625, 10.466, 22.686], [3.613, 9.341, 19.083], [0.13, 2.691, 22.88], [3.621, 6.469, 24.263], [1.878, 3.808, 23.166], [0.245, 0.381, 20.632], [0.129, 10.468, 22.682], [0.124, 7.942, 22.873], [5.382, 2.371, 24.689], [1.87, 7.621, 24.693], [0.241, 9.488, 19.14], [3.911, 4.07, 19.082], [6.832, 10.214, 12.333], [3.629, 1.221, 24.269], [5.381, 1.3, 20.75], [9.005, 4.044, 21.06], [7.076, 9.001, 19.234], [1.88, 2.37, 24.697], [5.376, 7.618, 24.691], [8.843, 2.546, 17.229], [6.17, 0.921, 14.603], [7.123, 6.471, 24.259], [8.917, 9.341, 21.013], [7.12, 5.217, 22.674], [5.215, 8.014, 19.308], [8.876, 9.059, 23.166], [0.13, 1.22, 24.27], [1.593, 8.428, 17.201], [3.022, 7.624, 12.241], [8.985, 8.23, 19.264], [7.132, 2.692, 22.876], [8.871, 7.621, 24.69], [2.706, 5.999, 15.625], [1.904, 9.346, 21.031], [1.874, 9.059, 23.167], [3.623, 7.942, 22.879], [0.117, 1.646, 18.839], [5.308, 6.629, 20.857], [1.874, 5.179, 24.64], [8.879, 2.371, 24.696], [0.101, 6.893, 18.824], [0.124, 6.473, 24.263], [6.975, 8.34, 12.932], [2.355, 8.57, 14.542], [9.573, 4.611, 18.715], [0.093, 0.081, 17.008], [1.988, 1.405, 20.56], [1.753, 6.631, 20.747], [8.03, 5.034, 16.375], [9.076, 1.028, 15.235], [2.286, 2.826, 18.497], [3.527, 6.815, 18.994], [9.557, 5.848, 17.292], [5.439, 8.067, 16.975], [8.681, 6.635, 20.49], [10.45, 9.465, 15.102], [7.266, 1.774, 16.435], [6.525, 6.33, 16.573], [1.572, 7.413, 15.71], [7.118, 3.94, 19.251], [8.928, 1.327, 20.832], [5.053, 5.044, 15.915], [7.216, 1.441, 18.992], [1.631, 1.005, 16.732], [3.844, 3.084, 12.389], [4.784, 9.083, 13.816], [5.776, 2.728, 17.197], [2.938, 3.462, 16.55], [0.056, 6.346, 15.906], [3.544, 3.941, 14.002]]}, "structure_after_r2SCAN": {"cell_angstrom": [10.5, 10.5, 30.0], "elements": "O Si O O O Si Si Si Si O O Si O O O O Si O O O O O O Si O Si O O O O O Si O O O O Si O O Si O O Si O Si Si O O O Si Si Si Si O Si Si O Si O O O Si Si O O O O O O O O O O Hf O O O Hf Hf Hf O O O Hf O O O O Hf Hf Hf Hf O Hf Hf O O O O O Hf Hf O O O Hf Hf Hf O O O O O O O Hf O O O O O O O Hf O O Hf Hf Hf O O Hf O O O O Hf O O O O O O Hf Ti O O U O O O O U O Ti O O O U U Ti O O O O O Ti O O O O O", "tags": "1001110111111100000110001101011101111010101110000101000111010000011100012222111221212111111121221122212122212222111211122112121221112211221122121111111111111111111111111111", "positions_angstrom": [[5.924, 0.303, 16.796], [4.524, 10.298, 5.967], [1.972, 4.996, 6.513], [3.3, 0.069, 9.912], [2.289, 5.719, 10.709], [8.383, 3.467, 11.813], [3.104, 3.962, 7.083], [9.642, 6.222, 12.129], [9.215, 10.612, 14.2], [0.985, 8.106, 10.548], [9.166, 4.71, 12.534], [2.28, 0.676, 11.027], [2.496, 2.245, 11.389], [9.461, 2.474, 11.112], [4.598, 0.019, 7.605], [3.506, 0.895, 5.303], [0.924, 6.164, 6.978], [7.426, 4.479, 6.36], [9.435, 8.549, 8.677], [5.056, 1.809, 12.177], [8.76, 0.187, 9.969], [1.912, 10.171, 6.908], [0.801, 6.593, 8.547], [9.848, 1.529, 6.311], [7.956, 9.619, 14.498], [3.768, 4.789, 15.247], [3.828, 8.836, 5.742], [8.773, 7.389, 12.845], [4.62, 3.964, 6.416], [6.317, 7.582, 11.596], [4.524, 6.572, 9.804], [10.368, 7.484, 9.525], [3.237, 8.404, 8.261], [7.512, 2.443, 12.731], [7.338, 4.242, 10.852], [0.698, 6.429, 12.546], [2.879, 9.059, 13.212], [7.57, 10.186, 7.56], [8.699, 10.661, 17.321], [2.565, 8.672, 6.787], [0.735, 0.565, 10.554], [9.697, 3.078, 6.718], [6.384, 1.268, 12.899], [6.419, 7.754, 14.408], [5.844, 7.431, 10.056], [2.15, 1.126, 6.186], [9.974, 0.565, 7.624], [9.91, 5.659, 6.594], [6.497, 2.114, 6.947], [3.639, 5.255, 9.951], [7.138, 0.727, 6.376], [9.744, 0.871, 11.081], [8.919, 4.444, 7.066], [8.658, 4.427, 8.684], [4.135, 9.626, 8.89], [7.288, 4.928, 9.4], [5.464, 8.925, 9.524], [1.802, 7.035, 11.504], [6.092, 4.233, 8.562], [2.466, 10.379, 12.403], [2.488, 2.455, 7.082], [8.942, 10.105, 8.442], [6.124, 3.7, 7.019], [1.508, 7.546, 6.304], [8.492, 1.073, 5.532], [7.029, 6.541, 9.34], [9.531, 0.247, 12.6], [9.507, 6.493, 10.508], [3.309, 4.565, 8.548], [6.03, 0.002, 5.431], [0.724, 1.404, 5.454], [4.426, 4.249, 10.937], [3.577, 3.161, 22.733], [5.327, 4.278, 23.014], [0.081, 5.688, 22.532], [5.321, 5.648, 24.483], [1.72, 4.614, 20.701], [7.088, 0.512, 20.449], [6.976, 5.909, 20.438], [7.08, 1.694, 24.123], [7.078, 10.938, 22.542], [1.379, 4.744, 17.751], [1.826, 10.898, 24.495], [5.438, 3.228, 19.246], [7.075, 8.412, 22.724], [5.313, 9.762, 20.88], [3.732, 1.965, 18.606], [6.385, 6.748, 18.542], [1.932, 8.501, 19.06], [3.567, 0.656, 20.422], [0.069, 5.877, 20.376], [5.818, 9.677, 15.085], [3.566, 5.688, 22.532], [8.777, 3.231, 19.256], [8.831, 4.276, 23.017], [8.824, 5.651, 24.484], [8.467, 7.718, 17.283], [5.307, 4.529, 20.911], [8.833, 10.899, 24.494], [5.328, 10.899, 24.497], [5.325, 9.529, 23.024], [3.481, 5.904, 20.415], [3.574, 10.937, 22.54], [3.607, 9.776, 18.948], [0.08, 3.161, 22.734], [3.571, 6.94, 24.118], [1.828, 4.279, 23.02], [0.208, 0.78, 20.456], [0.079, 10.939, 22.536], [0.074, 8.413, 22.727], [5.331, 2.841, 24.543], [1.82, 8.092, 24.547], [0.193, 9.945, 18.819], [3.845, 4.525, 18.918], [6.643, 10.218, 12.467], [3.579, 1.692, 24.123], [5.336, 1.757, 20.636], [8.912, 4.525, 20.937], [7.062, 9.447, 19.093], [1.83, 2.841, 24.551], [5.326, 8.089, 24.545], [8.697, 2.885, 17.077], [6.108, 1.182, 14.51], [7.073, 6.942, 24.113], [8.921, 9.796, 20.844], [7.07, 5.687, 22.528], [5.215, 8.448, 19.185], [8.826, 9.529, 23.02], [0.08, 1.69, 24.124], [1.854, 8.5, 17.009], [3.061, 7.819, 12.153], [8.959, 8.679, 19.107], [7.082, 3.162, 22.73], [8.821, 8.091, 24.544], [2.867, 6.137, 15.25], [1.818, 9.812, 20.852], [1.824, 9.529, 23.021], [3.573, 8.412, 22.733], [0.065, 2.13, 18.688], [5.289, 7.096, 20.73], [1.824, 5.649, 24.494], [8.829, 2.842, 24.55], [0.093, 7.309, 18.695], [0.074, 6.943, 24.117], [7.261, 8.389, 12.899], [1.68, 8.558, 14.151], [9.702, 4.973, 18.663], [-0.095, 0.835, 16.867], [1.932, 1.84, 20.41], [1.744, 7.116, 20.592], [8.068, 5.444, 16.356], [8.933, 1.506, 15.016], [2.305, 3.253, 18.17], [3.547, 7.239, 18.863], [9.68, 6.247, 17.267], [5.476, 8.316, 16.748], [8.654, 7.104, 20.336], [10.458, 10.124, 15.152], [7.127, 1.835, 16.56], [6.628, 6.707, 16.453], [1.674, 7.462, 15.577], [7.093, 4.376, 19.124], [8.888, 1.777, 20.674], [5.263, 5.354, 15.675], [7.134, 1.844, 18.869], [1.553, 1.611, 16.564], [3.858, 3.135, 12.198], [4.152, 9.41, 14.14], [5.79, 3.123, 17.14], [3.253, 3.707, 16.344], [0.111, 6.518, 15.808], [3.774, 4.043, 13.799]]}, "run_times": ["melt and quench of 2 cells with the learned potential PET-MAD, 64 runs (172 atoms): 2,239 to 7,518 s each on 4 vCPUs (AMD EPYC, Intel Xeon).", "r²SCAN relaxation, 127 runs (172 atoms): 419 to 7,161 s each on 16 vCPUs (AMD EPYC, Intel Xeon).", "HSE06 single point, 3 runs (172 atoms): 728 to 854 s each on 16 vCPUs (AMD EPYC)."]}